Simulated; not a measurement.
{"formula": "Ga2O3", "space_group": "C2/m", "property": "a dopant's or impurity's charge states, levels and formation energy", "of": {"defect": "Sr on Ga's site", "site": ["Ga", "4i", 0.3413, 0, 0.1856]}, "series": ["Guests on Ga's site in Ga2O3 (C2/m)", "Sr on Ga's site in different crystals"], "results": {"r²SCAN": {"method": {"name": "r²SCAN supercell at one k-point, searched from several starting structures in PBEsol, with more supplied afterwards, corrected for its size, and set against HSE06's band edges, with the energies of the states that are stable or nearly so from a larger supercell of 160 atoms", "program": "VASP 6.6.1 for the supercells and the alignment of the band edges, and our DFT code for the host's permittivities, gap in HSE06 and competing phases, with our own scripts for the search, the relaxations and the size correction", "known_error": "As it's run here, 23 levels of single acceptors were 0.20 eV from measured ones on average, or 48% of their mean depth, and mostly too deep. It gave no value for 1 more, which may be the harder ones. The tests of the method as it's run here weren't blind: the calculation, and our rules for which values count, were refined after results on those cases had been seen, though nothing was fitted to them. With earlier builds and no larger supercell, a blind test missed our pass mark on 15 acceptors, whose depths were 0.20 eV from measured ones on average (75% of the mean depth), and mostly too large. Localised holes have come out as much as 0.8 eV too deep, which for Zn in Ga₂O₃ was 108% of the measured depth. Formation energies were checked only for 8 interstitial 3d metals in Si, and were 0.43 eV (16%) from measured ones on average, and mostly too low.", "formation_energies": "They are VASP's, all lowered by 0.05 eV, which is our DFT code's difference from it on single points at a charge of −1, each with its own elements. That is because VASP's PAW files here are lighter."}, "values": {"host_band_gap_in_HSE06_eV": 4.2, "stable_charges": [1, 0, -1], "transition_levels": [{"charges": "+1/0", "above_valence_band_eV": null, "below_conduction_band_eV": null}, {"charges": "0/-1", "rests_on": "the carrier's orbital in the distorted cell without it, which avoids self-interaction", "above_valence_band_eV": 1.34, "below_conduction_band_eV": 2.85, "kind": "hole localised at the defect"}], "formation_energy_with_fermi_level_at_valence_band_top_eV": {"+1": 3.21, "0": 4.0, "-1": 5.35}, "formation_energy_with_fermi_level_in_mid_gap_eV": 3.25, "growth_for_these_energies": {"favours_the_defect": "most", "chemical_potentials_from_elements_at_0_K_eV": {"Sr": -5.75, "Ga": -3.57}, "in_equilibrium_with": ["O₂ gas at 1000 K and 1 bar", "solid SrGa₁₂O₁₉ from the Materials Project"]}, "unpaired_electrons": {"+1": 0, "0": 1, "-1": 0}, "capture_of_a_carrier": {"charge_before": 0, "captures": "electron", "zero_phonon_line_eV": 2.85, "relaxation_energy_eV": 1.12, "mean_phonon_energy_meV": 58, "huang_rhys_factor": 19.3, "classical_barrier_to_nonradiative_capture_eV": 0.66, "emission_peak_if_radiative_eV": 1.73, "emission_width_at_300_K_eV": 0.67}, "further_charges_may_be_stable": true}, "bader_charges": {"method": "Bader's partition of r²SCAN's density in our DFT code, on VASP's structures and spins, in units of e. They are usually much smaller than formal charges.", "by_the_cell's_charge": {"+1": {"guest": 1.59, "atom_that_it_replaces": 2.03, "nearest_neighbours": [{"element": "O", "count": 6, "mean_charge": -1.24, "in_the_perfect_crystal": -1.33}]}, "−1": {"guest": 1.57, "atom_that_it_replaces": 2.03, "nearest_neighbours": [{"element": "O", "count": 6, "mean_charge": -1.35, "in_the_perfect_crystal": -1.33}]}}}, "second_code": {"method": "Our DFT code repeated the stable states in r²SCAN as single points on VASP's structures and spins, with its own PAW files and its own energies of the elements. It then searched each for a lower electronic state, with the spin free and the atoms held. The structures, the band edges, any change in a larger supercell and any hydrogen-like estimate are taken from the first calculation, so those aren't checked. For a localised carrier only the closed shell at its structure was repeated, since its energy is taken from that.", "levels_above_valence_band": {"(0/−1)": {"VASP_eV": 1.34, "dft_eV": 1.29, "difference_as_percent_of_the_gap": -1.2}}, "formation_energy_from_the_elements_in_mid_gap": {"VASP_eV": 1.12, "dft_eV": 1.07, "difference_as_percent": -4.4}, "search_by_charge": {"+1": "It found no state more than 0.05 eV lower.", "−1": "It found no state more than 0.05 eV lower."}}}, "HSE06": {"method": {"name": "HSE06 supercell at one k-point, with the atoms relaxed from where r²SCAN left them after a search in PBEsol, and also from where the other hybrid did, and from its own state with a further hole, and from the structures that were supplied afterwards, and corrected for its size, with r²SCAN's changes of energy in a larger supercell of 160 atoms", "program": "Our DFT code, after the semilocal runs in VASP 6.6.1, with our own scripts for the search, the relaxations and the size correction", "known_error": "As it's run here, 22 levels of single acceptors were 0.12 eV from measured ones on average, or 29% of their mean depth. It gave no value for 2 more, which may be the harder ones. The tests of the method as it's run here weren't blind: the calculation, and our rules for which values count, were refined after results on those cases had been seen, though nothing was fitted to them. It usually binds a localised hole less deeply than the study in r²SCAN does."}, "values": {"host_band_gap_eV": 4.21, "stable_charges": [2, 1, -1], "further_charges_may_be_stable": true, "transition_levels": [{"charges": "+2/+1", "above_valence_band_eV": 0.39, "below_conduction_band_eV": 3.82}, {"charges": "+1/-1", "above_valence_band_eV": 1.14, "below_conduction_band_eV": 3.07}]}}, "DD-RSH-CAM": {"method": {"name": "DD-RSH-CAM supercell at one k-point, with the atoms relaxed from where r²SCAN left them after a search in PBEsol, and from its own state with a further hole, and from the structures that were supplied afterwards, and corrected for its size, with r²SCAN's changes of energy in a larger supercell of 160 atoms", "program": "Our DFT code, after the semilocal runs in VASP 6.6.1, with our own scripts for the search, the relaxations and the size correction", "known_error": "As it's run here, 20 levels of single acceptors were 0.53 eV from measured ones on average, or 122% of their mean depth, and mostly too deep. We count that as a miss. It gave no value for 4 more, which may be the harder ones. The tests of the method as it's run here weren't blind: the calculation, and our rules for which values count, were refined after results on those cases had been seen, though nothing was fitted to them. Localised holes have come out over 1 eV too deep, which for Li in MgO is over 150% of the measured depth."}, "values": {"host_band_gap_eV": 5.72, "stable_charges": [2, 1, -1], "further_charges_may_be_stable": true, "transition_levels": [{"charges": "+2/+1", "above_valence_band_eV": 1.64, "below_conduction_band_eV": 4.08}, {"charges": "+1/-1", "above_valence_band_eV": 2.15, "below_conduction_band_eV": 3.58}]}}}, "agreement": "The functionals r²SCAN, HSE06 and DD-RSH-CAM agree that this defect can turn positive (a donor level) or negative (an acceptor level), but not on its charges: in r²SCAN it is stable at a charge of +1, 0 and −1; in HSE06 and DD-RSH-CAM at +2, +1 and −1. A level counts here however deep it is, and needn't dope the crystal. Further charges may be stable in each. Of the levels that can be compared, (+2/+1) differs most: HSE06 and DD-RSH-CAM put it 9% and 29% of the way up their gaps, and differ by 20% of the gap. Levels that aren't settled in r²SCAN are left out of this comparison, and may differ more. These results aren't independent: they share the structures that were supplied, the hybrids otherwise start from r²SCAN's structures and spins, from each other's, or from their own with a further hole, and try no other charge, and r²SCAN takes HSE06's band edges.", "formation_energy_from_the_elements_in_mid_gap": {"about": "The guest comes from its element at 0 K, and any atom that it replaces returns to its own, so no compound limits their chemical potentials. The Fermi level is in the middle of HSE06's gap, and each method has its own lowest charge there. The elements have r²SCAN's structures and magnetic orders in each method, but for weak moments and moves worth under 0.05 eV, and any change that r²SCAN found in a larger supercell is added in each, unless the notes on HSE06 say otherwise. Unless it's noted otherwise, the r²SCAN and rev-vdW-DF2 values are VASP's, shifted by our DFT code's difference from it on single points in r²SCAN. The HSE06 value comes from the same code and supercells as its levels, with no dispersion forces. The rev-vdW-DF2 value comes from single points in VASP on r²SCAN's structures and spins, at each charge within 0.5 eV of the lowest in r²SCAN. HSE06's and rev-vdW-DF2's formation energies haven't been checked against measurements.", "r²SCAN": {"program": "VASP, shifted towards our DFT code", "charge": -1, "energy_eV": 1.07}, "HSE06": {"program": "our DFT code", "charge": -1, "energy_eV": 1.21, "by_charge_with_fermi_level_at_valence_band_top_eV": {"+2": 0.64, "+1": 1.03, "−1": 3.31}}, "rev-vdW-DF2": {"program": "VASP, shifted towards our DFT code", "charge": -1, "energy_eV": 0.99}, "agreement": {"on_the_sign": "they agree", "spread_eV": 0.22, "spread_as_percent_of_the_mean_size": 20}}, "explaining_quantities": {"about": "These are for the first supercell, and the charges that came out stable, except those whose energy is only an estimate. Each functional relaxes from the last one's structure, and stops once it's predicted to gain under 8 meV more (16 in r²SCAN, after its first step), so distances may be a few hundredths of an Å off its own minimum, or still the last one's. One k-point can split bonds that should be equal, by as much as 6% for a soft centre in a narrow gap, and so a splitting of that size doesn't show a real distortion. A guest's move off its site may be false too. Orbitals are Kohn–Sham ones at the supercell's one k-point, which misses the band edges, and count from that functional's own valence-band top with no correction for the cell's charge, so they aren't transition levels. The nearest atoms needn't all be bonded.", "host_band_edges_on_r²SCAN's_structure_with_the_mean_potentials_aligned": {"r²SCAN": {"valence_band_top_eV": 0.0, "conduction_band_bottom_eV": 3.0}, "HSE06": {"valence_band_top_eV": -0.86, "conduction_band_bottom_eV": 3.34}}, "host_static_permittivity_in_r²SCAN_principal_values": [10.1, 10.5, 12.4], "r²SCAN": {"moments_and_shares": "within VASP's atomic spheres", "nearest_atoms_of_the_replaced_atom_Å": {"O": [1.94, 1.95, 1.95, 2.01, 2.07, 2.07]}, "by_charge": {"+1": {"nearest_atoms_Å": {"O": [2.27, 2.29, 2.38, 2.44, 2.49, 2.55, 2.79]}, "guest_off_its_site_Å": 0.45, "largest_move_of_a_host_atom_Å": 0.99, "the_cell's_moment_μB": 0, "highest_filled_orbital": {"eV": 0.17, "percent_on_the_guest": 2}, "lowest_empty_orbital": {"eV": 3.53, "percent_on_the_guest": 3}}, "0": {"nearest_atoms_Å": {"O": [2.25, 2.29, 2.35, 2.37, 2.43, 2.46]}, "guest_off_its_site_Å": 0.33, "largest_move_of_a_host_atom_Å": 0.65, "percent_of_the_trapped_carrier_on_the_guest": 5}, "-1": {"nearest_atoms_Å": {"O": [2.26, 2.32, 2.32, 2.39, 2.43, 2.43]}, "guest_off_its_site_Å": 0.24, "largest_move_of_a_host_atom_Å": 0.5, "the_cell's_moment_μB": 0, "highest_filled_orbital": {"eV": 0.19, "percent_on_the_guest": 4}, "lowest_empty_orbital": {"eV": 4.01, "percent_on_the_guest": 1}}}}, "HSE06": {"moments_and_shares": "Hirshfeld's and Voronoi's, in our DFT code", "nearest_atoms_of_the_replaced_atom_Å": {"O": [1.94, 1.94, 1.94, 2.01, 2.08, 2.08]}, "by_charge": {"+2": {"nearest_atoms_Å": {"O": [2.26, 2.35, 2.4, 2.43, 2.51, 2.51, 2.77]}, "guest_off_its_site_Å": 0.43, "largest_move_of_a_host_atom_Å": 0.99, "the_cell's_moment_μB": 1, "moment_on_the_guest_μB": 0.02, "highest_filled_orbital": {"eV": 0.01, "percent_on_the_guest": 0}, "lowest_empty_orbital": {"eV": 1.87, "percent_on_the_guest": 3}}, "+1": {"nearest_atoms_Å": {"O": [2.26, 2.28, 2.37, 2.44, 2.5, 2.54, 2.83]}, "guest_off_its_site_Å": 0.42, "largest_move_of_a_host_atom_Å": 1.0, "the_cell's_moment_μB": 0, "highest_filled_orbital": {"eV": 0.13, "percent_on_the_guest": 1}, "lowest_empty_orbital": {"eV": 4.96, "percent_on_the_guest": 1}}, "-1": {"nearest_atoms_Å": {"O": [2.25, 2.3, 2.3, 2.38, 2.42, 2.43]}, "guest_off_its_site_Å": 0.22, "largest_move_of_a_host_atom_Å": 0.47, "the_cell's_moment_μB": 0, "highest_filled_orbital": {"eV": 0.16, "percent_on_the_guest": 3}, "lowest_empty_orbital": {"eV": 5.23, "percent_on_the_guest": 0}}}}, "DD-RSH-CAM": {"moments_and_shares": "Hirshfeld's and Voronoi's, in our DFT code", "nearest_atoms_of_the_replaced_atom_Å": {"O": [1.94, 1.94, 1.94, 2.01, 2.08, 2.08]}, "by_charge": {"+2": {"nearest_atoms_Å": {"O": [2.26, 2.34, 2.4, 2.41, 2.51, 2.53]}, "guest_off_its_site_Å": 0.4, "largest_move_of_a_host_atom_Å": 1.03, "the_cell's_moment_μB": 1, "moment_on_the_guest_μB": 0.01, "highest_filled_orbital": {"eV": -0.01, "percent_on_the_guest": 0}, "lowest_empty_orbital": {"eV": 4.25, "percent_on_the_guest": 2}}, "+1": {"nearest_atoms_Å": {"O": [2.26, 2.28, 2.36, 2.45, 2.52, 2.53]}, "guest_off_its_site_Å": 0.4, "largest_move_of_a_host_atom_Å": 1.02, "the_cell's_moment_μB": 0, "highest_filled_orbital": {"eV": 0.13, "percent_on_the_guest": 1}, "lowest_empty_orbital": {"eV": 6.55, "percent_on_the_guest": 1}}, "-1": {"nearest_atoms_Å": {"O": [2.25, 2.29, 2.3, 2.38, 2.42, 2.43]}, "guest_off_its_site_Å": 0.2, "largest_move_of_a_host_atom_Å": 0.47, "the_cell's_moment_μB": 0, "highest_filled_orbital": {"eV": 0.14, "percent_on_the_guest": 1}, "lowest_empty_orbital": {"eV": 6.79, "percent_on_the_guest": 0}}}}}, "structure": {"host": {"relaxed_in": "r²SCAN", "relaxed_by": "our DFT code", "cell": {"a": 12.256, "b": 3.04, "c": 5.809, "beta": 103.81}, "sites": [["Ga", "4i", 0.0905, 0, 0.2948], ["Ga", "4i", 0.3413, 0, 0.1856], ["O", "4i", 0.1642, 0, 0.6091], ["O", "4i", 0.1733, 0, 0.0635], ["O", "4i", 0.4963, 0, 0.7562]], "starting_structure": "a measured one from the Crystallography Open Database"}, "defect_in_r²SCAN": {"supercell_vectors_Å": [[7.517, 1.52, -5.638], [-6.128, 7.599, -0.002], [4.74, 7.599, 5.643]], "the_16_nearest_atoms_from_the_guest_by_charge_Å": {"+1": [["O", 2.26, 0.16, -0.18], ["O", -0.47, 2.03, 0.94], ["O", -2.04, 0.11, -1.22], ["O", 0.22, -1.57, -1.86], ["O", -0.94, -1.93, 1.26], ["O", 0.19, 1.78, -1.82], ["O", 1.08, 0.12, 2.57], ["Ga", 0.09, -3.08, -0.59], ["Ga", 0.16, 1.76, 2.6], ["Ga", 0.17, -1.45, 2.81], ["Ga", 0.06, 3.22, -0.4], ["Ga", -3.26, 0.18, 0.17], ["O", -2.66, 0.22, 1.93], ["Ga", -1.67, -1.37, -2.55], ["Ga", -1.65, 1.63, -2.48], ["Ga", 3.09, -1.38, 0.18]], "0": [["O", 2.25, 0.05, -0.05], ["O", -0.54, 1.97, 1.02], ["O", -0.66, -1.96, 1.13], ["O", -2.08, 0.03, -1.13], ["O", 0.15, -1.67, -1.75], ["O", 0.15, 1.72, -1.75], ["O", 1.06, 0.03, 2.66], ["Ga", 0.12, 1.66, 2.67], ["Ga", 0.01, -3.13, -0.37], ["Ga", 0.01, 3.16, -0.34], ["Ga", 0.14, -1.56, 2.79], ["Ga", -3.3, 0.05, 0.26], ["Ga", -1.72, -1.47, -2.42], ["Ga", -1.71, 1.56, -2.39], ["O", -2.7, 0.04, 2.02], ["Ga", 3.06, -1.51, 0.3]], "-1": [["O", 2.26, 0.0, 0.14], ["O", -0.62, 1.93, 1.12], ["O", -0.62, -1.93, 1.13], ["O", -2.15, 0.0, -1.06], ["O", 0.09, -1.73, -1.7], ["O", 0.08, 1.73, -1.71], ["O", 1.03, 0.0, 2.82], ["Ga", -0.04, -3.11, -0.22], ["Ga", -0.05, 3.11, -0.25], ["Ga", 0.07, 1.6, 2.75], ["Ga", 0.06, -1.6, 2.76], ["Ga", -1.77, -1.52, -2.32], ["Ga", -1.78, 1.53, -2.32], ["Ga", -3.32, -0.01, 0.36], ["Ga", 3.02, 1.59, 0.42], ["Ga", 3.03, -1.58, 0.43]]}}}, "notes": {"on all the methods": ["Charges from +2 to −1 were calculated, in a supercell of 80 atoms whose images lie 9.5 Å apart. There, at one mean-value k-point, away from Γ, VASP relaxed 65 defect structures with PBEsol, and then, with r²SCAN, the best at each charge that the defect held. A relaxation stops, often at its first step in the second functional, once it is predicted to gain under 4 meV more in the first or 8 meV in the second (16 after its first step), and that gain is counted. One that runs out of steps may have up to 50 meV left. The size correction (after Kumagai and Oba) uses a static permittivity of 10.1 to 12.5 by axis. Of the structures in PBEsol, 4 began from random distortions on the reported site, at a charge of −1. Where PBEsol left other forms near the best there, the lowest few were relaxed in r²SCAN too. That stage found no clearly lower state that is counted. After all that, two more structures on the reported site were supplied, since other runs of ours suggested a lower state or a further stable charge. At +2 and +1 there were two from a separate search of ours for the same defect, in r²SCAN and HSE06, whose moves of the atoms were copied from a wider supercell. Each was relaxed in r²SCAN in the first supercell and, if it was sound there, in the larger one, which decides. That lowered r²SCAN's own state by 1.30 eV at +1. At +2 it gave no clearly lower state that is counted in r²SCAN. This study's search in PBEsol hadn't reached +2. No such find was supplied at other charges, whose changes in the larger supercell stay as they were. Any other site is compared with this one as it was before those finds. Each of two sites of Ga had its own search through the charges. The numbers here are for the site Ga2, on which the defect costs least in r²SCAN, to within 0.05 eV, at a charge of 0.", "The levels on the other site are only for information, and are from r²SCAN's energies in the first supercell, counted from HSE06's valence-band top. On Ga1 it costs 0.75 eV more in mid-gap, and has (+3/+2) at 0.37 eV; (+2/0) unsettled at 1.24 eV; (0/−1) at 1.70 eV.", "This Sr has no valence electron left to give once the defect's charge is −1, so at +1 the further holes are on the host's atoms.", "Only the nearest neighbours are listed, so longer bonds may be left out.", "An element's sites are numbered in the order in which the structure lists them.", "Every value leaves out spin–orbit coupling, which in r²SCAN hardly changes the host's gap.", "The host was relaxed with its symmetry kept. On a coarser k-mesh that both codes took, VASP's gap with the supercell's PAW files differs from our DFT code's in HSE06 by −0.022 eV (−0.5%), and in DD-RSH-CAM by −0.020 eV (−0.4%).", "DD-RSH-CAM's share of exact exchange comes from the electronic permittivity in r²SCAN, and wasn't made self-consistent. Fitted to the screening in the random-phase approximation on r²SCAN's bands, its inverse range is 1.48 Å⁻¹.", "The search can still miss a lower structure. In 91 settled defects of a random sample, twelve further random starting structures at each charge that they held lowered the least energy at some Fermi level by over 0.1 eV in 11, in r²SCAN's first supercell. The median of those falls was 0.4 eV (17% of the gap), and the largest 1.9 eV. Counting unstable charges too, 27 of 424 states fell by over 0.1 eV. This record's values include no such further random structures.", "To scale any error here, 0.1 eV is 2.4% of this crystal's gap in HSE06. The tests and other runs of ours that the methods' notes cite mostly used earlier builds of the programs."], "on r²SCAN": ["Aligned by the mean electrostatic potential, HSE06's valence-band top lies 0.86 eV below r²SCAN's, and its conduction-band bottom 0.34 eV above r²SCAN's, whose gap is 3.00 eV with the supercell's settings. Unless it is said below, a deep level stays put while those edges move, so its depth changes by that edge's shift.", "With r²SCAN, VASP also relaxed the states that are stable or nearly so in a larger supercell, of 160 atoms whose images lie 12.2 Å apart, and corrected them likewise. That changed their energies by +0.04 eV at +1, 0.00 eV at 0 with the hole trapped, −0.01 eV at 0 with the hole trapped in another way and −0.06 eV at −1. The results include those changes, while the structures and the relaxation that follows a capture are the first cell's. Any other charge takes the change of the nearest one that was repeated without a trapped carrier. Counting from the valence-band top, the first cell alone gave (+1/0) unsettled at 0.84 eV; (0/−1) at 1.41 eV.", "The level (+1/0) isn't settled, since if the localised hole comes out too deep, it comes out too near the valence band. The crossing (+1/−1) doesn't depend on that, and lies 1.07 eV above the valence-band top. At the level (0/−1) the hole is localised on a pair of O that were 2.75 Å apart. Its energy is taken from the orbital that it empties, in the distorted cell with that orbital filled, since r²SCAN would spread it out, and moves with the valence-band top from r²SCAN to HSE06.", "At a charge of −1, it has 6 O at 2.26 to 2.43 Å, where Ga had 6 O at 1.94 to 2.08 Å. At a charge of +1, it has 6 O at 2.27 to 2.55 Å, where Ga had 6 O at 1.94 to 2.08 Å, and lies 0.5 Å off the site, and one O atom has moved 1.0 Å away from the defect's site, and two O have formed a bond of 1.47 Å. At a charge of 0 the defect has the localised hole. It is shared by two O, which close from 2.75 to 2.41 Å and hold 53% and 29% of its orbital.", "At a charge of 0 the defect can capture an electron from the conduction-band bottom, which frees 2.85 eV. The atoms then move, by 2.6 amu^½ Å in mass-weighted distance, and give 1.12 eV to phonons, so the emission peaks at 1.73 eV. Of that relaxation, 0.36 eV is the correction for the cell's size, mostly for the ions' polarisation beyond it. The motion and its forces are only those within the cell. By the forces that set off that motion, the phonons' mean energy is 58 meV, and so the Huang–Rhys factor is 19. That makes the band 0.60 eV wide at half its height in the cold, and 0.67 eV at 300 K. The two states' parabolas cross 0.66 eV up, which is the classical barrier to capture without light. Any error in HSE06's gap passes into these energies. Stiff modes rule the phonons' mean energy, so the Huang–Rhys factor is a lower bound. In our tests of an earlier version of this method in GaN, emission peaks were 0.15 to 0.9 eV too low, or 4 to 26% of its gap.", "At a charge of +1 at least one starting structure didn't settle, or moved atoms too far out for this cell, and is left out.", "By this method a hole also traps itself in the perfect crystal, by 0.68 eV, so no more than the rest of its depth binds it to the defect.", "These numbers aren't settled, and are only for information. Counted from the valence-band top, the runs put the level (+1/0) at 0.80 eV.", "O₂ is taken as no richer than at 1000 K and 1 bar, and all else is at 0 K.", "The supercell's shape and volume were held, and the strain around this Sr reaches its images, so the formation energies may be too high or too low.", "The charge 0 is stable by only 0.27 eV, which is within this method's error, so it may not be stable at all. HSE06 often makes so wide a gap too narrow, by a few tenths of an eV or, in the widest, by over 2 eV, so levels may lie further from one edge or both than is given, and one just inside the true gap may be missed. The edges' error also passes into the formation energies of charged states, and of those with a shallow or localised carrier.", "The search was cut short on the side of more positive charges, so one that isn't counted may be stable near the valence band.", "The chemical potentials rest on energies at 0 K in r²SCAN, by our DFT code, of the elements, the host and any competing phases, each relaxed within its symmetry and searched for lower magnetic states in small cells. Those phases were picked from lists of known and predicted crystals by earlier calculations and learned potentials' estimates, so one may have been missed. Unmeasured cells that seem to be only the host with a little of the guest weren't counted.", "The potentials depend on a compound of which our lists have no measured structure. If it isn't really so stable, the defect would usually cost less.", "Between the charges +1 and −1 this Sr's Bader charge changes by only 0.02 e, so the carriers that make that difference probably lie mostly on the host's atoms."], "on HSE06": ["Our DFT code then relaxed the perfect cell and eight of the defect's structures in HSE06, on the same lattice. The perfect cell's atoms moved by up to 0.02 Å, which gained 0.03 eV, and the defect's structures were given the same moves beforehand. The valence-band top and the gap of 4.21 eV are HSE06's by our DFT code for the crystal's own cell, whose atoms were relaxed likewise, but on a k-mesh and with its symmetry kept. That widened the gap by 0.01 eV.", "At each structure's end our DFT code searched for a lower electronic state, with the net spin free. The atoms were held in that search, so it can miss a state that is lower only once they have moved. For the states that count it found none more than 0.03 eV lower.", "At a charge of 0 the defect was also relaxed from the structure and spin that it first had in DD-RSH-CAM, which gave no clearly lower state that it holds tightly. At a charge of +1 the defect was also relaxed from this hybrid's state at a charge of 0, with a further hole put on another O nearby, which gave a lower state than it had until then. Last, this hybrid relaxed the defect straight from each supplied structure. At +2 and +1 that gave the state that counts, whose gain on relaxing is from there.", "With r²SCAN, VASP also relaxed the states that are stable or nearly so in a larger supercell, of 160 atoms whose images lie 12.2 Å apart, and corrected them likewise. That changed their energies by +0.04 eV at +1, 0.00 eV at 0 and −0.06 eV at −1. HSE06 wasn't run in that cell, and its energies at those charges are given the same changes. Any other charge takes the change of the nearest one that was repeated without a trapped carrier. Where its own hole is spread and not trapped, that state takes the change of the one without it. But the hybrid's state takes 0.00 eV at +2 instead, which is r²SCAN's change for another of its structures or spins.", "As the Fermi level rises through the gap, the defect's charge goes from +2 to +1, then −1. (+2/+1) lies 0.39 eV above the valence-band top and 3.82 eV below the conduction-band bottom. (+1/−1) lies 1.14 eV above the valence-band top and 3.07 eV below the conduction-band bottom. It takes more than one electron at once (negative U), and there the charge 0 lies 0.25 eV higher.", "Counting from the valence-band top, the study from r²SCAN's energies, in HSE06's gap of 4.20 eV on r²SCAN's structure, has (+1/0) unsettled at 0.80 eV; (0/−1) at 1.34 eV. That study's energy at a charge of 0 isn't plain r²SCAN's, whose self-interaction tends to spread a carrier. The trapped hole's energy is taken from its orbital, as calculated in the same structure without that carrier.", "At a charge of −1, it has 6 O at 2.25 to 2.43 Å, where Ga had 6 O at 1.94 to 2.08 Å. At a charge of +1, it has 6 O at 2.26 to 2.54 Å, where Ga had 6 O at 1.94 to 2.08 Å, and lies 0.4 Å off the site, and one O atom has moved 1.0 Å away from the defect's site, and two O have formed a bond of 1.45 Å. At a charge of +2, with one unpaired electron and 65% of the atoms' spin on one O, it has 6 O at 2.26 to 2.51 Å, where Ga had 6 O at 1.94 to 2.08 Å, and lies 0.4 Å off the site, and one O atom has moved 1.0 Å away from the defect's site, and two O have formed a bond of 1.45 Å.", "The defect's own relaxation in HSE06 gained 0.76 eV at +2, 0.62 eV at +1, 0.04 eV at 0 and 0.03 eV at −1. With self-interaction taken out, the study in r²SCAN traps a hole 1.34 eV from the valence-band top, at a charge of 0. Methods can differ by half an eV or more on such a carrier, even on one structure.", "The following capture's numbers are only for information, and aren't settled, since one of its two states isn't counted as stable. At a charge of 0 the defect can capture an electron from the conduction-band bottom, which frees 3.31 eV. The atoms then move, by 2.7 amu^½ Å in mass-weighted distance, and give 1.34 eV to phonons, so the emission peaks at 1.98 eV. Of that relaxation, 0.33 eV is the correction for the cell's size, mostly for the ions' polarisation beyond it. The motion and its forces are only those within the cell. By the forces that set off that motion, the phonons' mean energy is 58 meV, and so the Huang–Rhys factor is 23. That makes the band 0.66 eV wide at half its height in the cold, and 0.73 eV at 300 K. The two states' parabolas cross 0.73 eV up, which is the classical barrier to capture without light. Any error in HSE06's gap passes into these energies. This capture is at the level (0/−1), 0.89 eV above the valence-band top and 3.31 eV below the conduction-band bottom. That isn't among the levels above, since the state at a charge of 0 misses being stable by 0.25 eV where it comes nearest. In that state, with one unpaired electron and 88% of the atoms' spin on two O, it has 6 O at 2.26 to 2.46 Å, where Ga had 6 O at 1.94 to 2.08 Å, and lies 0.3 Å off the site.", "At a charge of +1 at least one starting structure didn't settle, or moved atoms too far out for this cell, and is left out. The study stops at a charge of +2, though the defect may have more electrons to lose. So a level may be missing where the Fermi level is low.", "HSE06 often makes so wide a gap too narrow, by a few tenths of an eV or, in the widest, by over 2 eV, so levels may lie further from one edge or both than is given, and one just inside the true gap may be missed.", "The search can miss holes that are trapped on separate anions, and the hybrid was given a further start for them only where its notes say so, on one choice of atoms. So a state with several holes may lie lower than any here, by some tenths of an eV or more, which would move or add levels on the valence band's side."], "on DD-RSH-CAM": ["Our DFT code then relaxed the perfect cell and seven of the defect's structures in DD-RSH-CAM, on the same lattice. The perfect cell's atoms moved by up to 0.06 Å, which gained 0.18 eV, and the defect's structures were given the same moves beforehand. The valence-band top and the gap of 5.72 eV are DD-RSH-CAM's by our DFT code for the crystal's own cell, whose atoms were relaxed likewise, but on a k-mesh and with its symmetry kept. That widened the gap by 0.04 eV. DD-RSH-CAM's share of exact exchange falls from 100% at short range to 26% at long range, which is the inverse of the crystal's electronic permittivity, and is half way between at 0.3 Å.", "At each structure's end our DFT code searched for a lower electronic state, with the net spin free. The atoms were held in that search, so it can miss a state that is lower only once they have moved. For the states that count it found none more than 0.03 eV lower.", "At a charge of +1 the defect was also relaxed from this hybrid's state at a charge of 0, with a further hole put on another O nearby, which gave a lower state than it had until then. Last, this hybrid relaxed the defect straight from each supplied structure. At +2 and +1 that gave the state that counts, whose gain on relaxing is from there.", "With r²SCAN, VASP also relaxed the states that are stable or nearly so in a larger supercell, of 160 atoms whose images lie 12.2 Å apart, and corrected them likewise. That changed their energies by +0.04 eV at +1, 0.00 eV at 0 and −0.06 eV at −1. DD-RSH-CAM wasn't run in that cell, and its energies at those charges are given the same changes. Any other charge takes the change of the nearest one that was repeated without a trapped carrier. Where its own hole is spread and not trapped, that state takes the change of the one without it. But the hybrid's state takes 0.00 eV at +2 instead, which is r²SCAN's change for another of its structures or spins.", "As the Fermi level rises through the gap, the defect's charge goes from +2 to +1, then −1. (+2/+1) lies 1.64 eV above the valence-band top and 4.08 eV below the conduction-band bottom. (+1/−1) lies 2.15 eV above the valence-band top and 3.58 eV below the conduction-band bottom. It takes more than one electron at once, but there the charge 0 lies 0.09 eV higher, so near that a negative U isn't shown.", "Counting from the valence-band top, the study from r²SCAN's energies, in HSE06's gap of 4.2 eV, has (+1/0) unsettled at 0.80 eV; (0/−1) at 1.34 eV. That puts (0/−1) 2.85 eV below HSE06's conduction-band bottom. That study's energy at a charge of 0 isn't plain r²SCAN's, whose self-interaction tends to spread a carrier. The trapped hole's energy is taken from its orbital, as calculated in the same structure without that carrier.", "At a charge of −1, it has 6 O at 2.25 to 2.43 Å, where Ga had 6 O at 1.93 to 2.08 Å. At a charge of +1, it has 6 O at 2.26 to 2.53 Å, where Ga had 6 O at 1.93 to 2.08 Å, and lies 0.4 Å off the site, and 2 O atoms have moved 0.8 to 1.0 Å off their sites, and two O have formed a bond of 1.44 Å. At a charge of +2, with one unpaired electron and 87% of the atoms' spin on one O, it has 6 O at 2.26 to 2.53 Å, where Ga had 6 O at 1.93 to 2.08 Å, and lies 0.4 Å off the site, and 2 O atoms have moved 0.8 to 1.0 Å off their sites, and two O have formed a bond of 1.43 Å.", "The defect's own relaxation in DD-RSH-CAM gained 1.11 eV at +2, 0.76 eV at +1, 0.62 eV at 0 and 0.04 eV at −1. With self-interaction taken out, the study in r²SCAN traps a hole 1.34 eV from the valence-band top, at a charge of 0. Methods can differ by half an eV or more on such a carrier, even on one structure.", "The following capture's numbers are only for information, and aren't settled, since one of its two states isn't counted as stable. At a charge of 0 the defect can capture an electron from the conduction-band bottom, which frees 3.66 eV. The atoms then move, by 2.7 amu^½ Å in mass-weighted distance, and give 1.39 eV to phonons, so the emission peaks at 2.28 eV. Of that relaxation, 0.36 eV is the correction for the cell's size, mostly for the ions' polarisation beyond it. The motion and its forces are only those within the cell. By the forces that set off that motion, the phonons' mean energy is 53 meV, and so the Huang–Rhys factor is 26. That makes the band 0.64 eV wide at half its height in the cold, and 0.73 eV at 300 K. The two states' parabolas cross 0.93 eV up, which is the classical barrier to capture without light. Any error in DD-RSH-CAM's gap passes into these energies. This capture is at the level (0/−1), 2.06 eV above the valence-band top and 3.66 eV below the conduction-band bottom. That isn't among the levels above, since the state at a charge of 0 misses being stable by 0.09 eV where it comes nearest. In that state, with one unpaired electron and 86% of the atoms' spin on one O, it has 6 O at 2.24 to 2.43 Å, where Ga had 6 O at 1.93 to 2.08 Å.", "At a charge of +1 at least one starting structure didn't settle, or moved atoms too far out for this cell, and is left out. The study stops at a charge of +2, though the defect may have more electrons to lose. So a level may be missing where the Fermi level is low.", "In our tests on oxides of Zn, Cd or main-group metals, DD-RSH-CAM's gap was usually wider than the measured one, in nine of them by 0.7 eV on average. So this gap may be too wide, and levels may lie nearer one edge or both than is given.", "The search can miss holes that are trapped on separate anions, and the hybrid was given a further start for them only where its notes say so, on one choice of atoms. So a state with several holes may lie lower than any here, by some tenths of an eV or more, which would move or add levels on the valence band's side."]}, "run_times": ["HSE06 single point, with a search for lower states, in our DFT code (80 atoms): 228 s on 8 vCPUs (AMD EPYC).", "HSE06 relaxation, with a search for lower states, in our DFT code, 2 runs (80 atoms): 163 to 3,665 s each on 8 vCPUs (AMD EPYC, Intel Xeon).", "HSE06 band edges of the host in our DFT code (10 atoms): 18 s on 16 vCPUs (AMD EPYC).", "HSE06 relaxation of the host's own cell in our DFT code (10 atoms): 97 s on 8 vCPUs (Intel Xeon).", "HSE06 band edges of the host in our DFT code (10 atoms): 29 s on 8 vCPUs (AMD EPYC).", "HSE06 relaxation, with a search for lower states, in our DFT code, 5 runs (80 atoms): 18 to 39 s each on one H200.", "DD-RSH-CAM single point, with a search for lower states, in our DFT code (80 atoms): 378 s on 8 vCPUs (AMD EPYC).", "DD-RSH-CAM relaxation, with a search for lower states, in our DFT code, 2 runs (80 atoms): 300 to 4,503 s each on 8 vCPUs (AMD EPYC, Intel Xeon).", "DD-RSH-CAM band edges of the host in our DFT code (10 atoms): 24 s on 16 vCPUs (AMD EPYC).", "DD-RSH-CAM relaxation of the host's own cell in our DFT code (10 atoms): 240 s on 8 vCPUs (Intel Xeon).", "DD-RSH-CAM band edges of the host in our DFT code (10 atoms): 210 s on 8 vCPUs (Intel Xeon).", "DD-RSH-CAM relaxation, with a search for lower states, in our DFT code, 4 runs (80 atoms): 26 to 72 s each on one H100.", "DD-RSH-CAM relaxation, with a search for lower states, in our DFT code, 2 runs (80 atoms): 32 to 62 s each on one H200.", "HSE06 relaxation, with a search for lower states, in our DFT code, 2 runs (80 atoms): 18 to 32 s each on one H100.", "HSE06 single point, with a search for lower states, in our DFT code (80 atoms): 10 s on one H200.", "DD-RSH-CAM single point, with a search for lower states, in our DFT code (80 atoms): 13 s on one H200.", "HSE06 single point of a reference in our DFT code, 2 runs (1 to 4 atoms): 17 to 37 s each on 8 vCPUs (AMD EPYC).", "r²SCAN single point, with a search for lower states, in our DFT code, 4 runs (80 atoms): 51 to 73 s each on 8 vCPUs (AMD EPYC, AMD EPYC 9755).", "r²SCAN single point of a reference in our DFT code, 2 runs (1 to 4 atoms): 3 to 4 s each on 8 vCPUs (AMD EPYC)."]}